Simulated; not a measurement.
{"formula": "TaFeCo2", "space_group": "P4/mmm", "property": "magnetic ground state among collinear orders", "method": {"name": "r²SCAN", "program": "dft", "known_error": "On metals of V to Ni other than oxides and halides in our tests, it told rightly whether a magnet has a net moment or is an antiferromagnet in 82 of 96, made strong magnets' net moments 14% too large on average, and gave moments to 13 of 22 that have no magnetic order. Its competing phases and elements may have used any of our builds. Put on one zero, their energies agreed within 0.13 meV per atom in nine of ten, but about one magnetic run in fifty ended in another state."}, "notes": ["The moments are spins alone, and a site's is that within a sphere whose radius is about 0.4 of its atom's shortest bond.", "The values with spin–orbit coupling rest on a further run, with no atom moved and the spins started along c. All the others leave it out.", "Moments that are too large can reverse the polarisation's sign, as they do in iron.", "r²SCAN puts the magnetic metals Cr, Fe and Co too low in energy beside many of their compounds, so one that has been made can seem unstable, most of all where that element is among its competing phases.", "In our tests r²SCAN made most magnetic metals' net moments too large, a few by over half. A weak moment can be several times too large, and even a large one may not be real."], "caution": "Some of these results are doubtful; see the notes after them.", "structure": {"cell": {"a": 3.741, "c": 3.484}, "sites": [["Ta", "1a", 0, 0, 0], ["Fe", "1c", 0.5, 0.5, 0], ["Co", "2e", 0, 0.5, 0.5]], "relaxed_in": "r²SCAN", "starting_structure": "a calculated one from the Alexandria database"}, "values": {"magnetic_order": "ferromagnetic", "kind_of_order_is_decided_in_this_method": true, "net_moment_μB_per_formula_unit": 2.85, "magnetisation_T": 0.68, "site_moments_μB": {"Ta": -0.35, "Fe": 2.34, "Co": 0.66}, "spin_polarisation_at_fermi_level_percent": -93, "with_spin_orbit": {"sizes_of_spin_moments_μB": {"Ta": 0.34, "Fe": 2.34, "Co": 0.66}, "net_spin_moment_μB_per_formula_unit": 2.88}, "without_it_on_the_same_k_points": {"sizes_of_spin_moments_μB": {"Ta": 0.35, "Fe": 2.34, "Co": 0.66}, "net_spin_moment_μB_per_formula_unit": 2.86}, "list_of_orders": [{"order": "parallel spins", "energy_meV_per_magnetic_atom": 0}, {"order": "spins opposed in 1/4 of the Co–Fe pairs at 2.56 Å, none of the Fe–Fe pairs at 3.49 Å and half at 3.74 Å", "energy_meV_per_magnetic_atom": 36}, {"order": "spins opposed in 1/4 of the Co–Fe pairs at 2.56 Å, half of the Fe–Fe pairs at 3.49 Å and half at 3.74 Å", "energy_meV_per_magnetic_atom": 38}]}, "ground_state": {"method": "r²SCAN", "program": "dft", "energy_above_hull_meV_per_atom": 181}, "notes_on_the_results": {"notes": ["By their coarse meshes of k-points, the list's energies can be several meV off.", "The polarisation is averaged over about 0.1 eV, and is negative since it favours the minority spin.", "The opposed moments on Ta are too small to count in the order's name, and over 0.5 μB they would make it ferrimagnetic.", "This is the lowest state found from 17 collinear starts. The list's distances and energies, per Fe or Co atom, are from rougher runs with fewer k-points, on the structure relaxed from parallel spins. With the two compared states relaxed and with the full k-points, the best other state lies 34 meV per Fe or Co atom higher. The list leaves out further states, from +49 up."]}}